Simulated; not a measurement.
{"what": "The passage of one Cr atom through monolayer 1T-PtSe₂ with no defect.", "series": ["Metals through monolayer 1T-PtSe₂ with no defect (the metal changes)", "Cr through openings in monolayer 1T-PtSe₂ (the opening changes)", "Cr through sheets with no defect (the sheet changes)"], "method": "Plane-wave PAW DFT in our DFT code, with a smooth cutoff about 570 eV, Gaussian smearing of 0.01 eV, a dipole correction and a search for lower electronic states at each minimum and top. Structures, and every value that names no other method, are from r²SCAN+rVV10 on Γ alone, at its own lattice constant. The values of HSE06+rVV10, rev-vdW-DF2, RPBE are single points at those structures, and not their own minima or saddles. HSE06's rVV10 has our DFT code's own fitted damping. RPBE has no dispersion. Each value under energies includes the change that r²SCAN+rVV10 gave on a Γ-centred 3×3 k-mesh. The periodic cell is neutral, with one guest, and the sheet free-standing, with no substrate, metal film or field. Energies are static, with no zero-point or thermal terms, and with collinear spin and no spin–orbit coupling.", "search": "The learned potential PET-MAD-S 1.6 proposed the structures: it dropped the atom on up to ten spots of each face (or of one, where they're alike) and put it at 16 random places in the sheet, all within 2.4 Å of the cell's middle, and relaxed 9 ways through, of which 2 had their minima relaxed in DFT. The minima and tops given here were then relaxed in r²SCAN+rVV10, with every atom free and the cell fixed, the tops by a climbing elastic band. The atom was also dropped on any of the usual sites that those lacked in r²SCAN+rVV10 itself. The path is the lowest over all those hops, which may be joined through copies by symmetry. Hops that looked far lower than the highest weren't climbed. No search was made for a path on which one of the sheet's atoms goes on in the guest's place, so a lower route may exist. The landings and the path were chosen on the coarser k-mesh. In choosing the deepest minimum, one more within 0.15 eV of the lowest was also compared on the finer one.", "lab_check": "The barriers are unchecked, as we found no measured one for a metal's passage through a known opening. Against related measurements, mostly on supported sheets or bulk crystals, r²SCAN+rVV10 missed two of our marks. Taking a top under the free atom's energy plus 0.3 eV as passable, it gave 4 of 5 reported outcomes (3 of them inferred with DFT's help), but not the only one that was blocked, Au at bilayer silica. For K on graphene it gave a binding 46% (0.46 eV) stronger, and a height just over 7% lower, than those on graphite, against marks of 25% and 7%. It met our marks on 6 bond lengths in graphene's holes (1.2% off on average; 4 are EXAFS fits of N-doped carbon powders) and on adatoms' sites and magnetism (5 of 6 right, but not Co's site).", "known_errors": "The search can miss a lower path or minimum. A second one, with other random starts and twice the effort, moved 5 of 58 random cases' barriers by over 0.1 eV: one down by 0.4 eV (53%), and four up by 8 to 14%. Another learned potential led DFT to a barrier over 0.1 eV lower in 2 of 27 (by 4 to 5%), and to such a deeper minimum in 1 of 28 (by 7% of its binding). Cells about twice as large moved 10 barriers by 0.05 eV on average (1.5% of their mean, but 45% of the smallest), and their binding energies by up to 7%, though the cases that depend most on the k-mesh weren't among them. In 4 cases VASP, on the same structures, differed by up to 0.02 eV in the barrier (at most 8%) and up to 0.13 eV in the binding energy (29% of that one).", "definitions": "A minimum counts if the guest has pulled none of the sheet's atoms from its place, or else only where no other was found. A landing is the lowest such one that an atom dropped from that side relaxed into, which can lie within the sheet, or at which the proposed paths stopped at over 1.8 Å from the middle on that side, if the way from there has the same top. A barrier is the path's top over that landing, so it leaves out the energy to get away again afterwards. The binding energy is the free atom's and the empty sheet's, less that of the deepest minimum that counts, which needn't lie on the path. A height is over the sheet's middle plane, as that lies about the atom. The solid metal is antiferromagnetic bcc Cr.", "doubts": ["Some of these results are doubtful; see the notes after them."], "empty_sheet": {"cell": "Pt16Se32", "unstrained_lattice_constant_A": 3.684, "faces_are_alike": true, "widest_straight_channel_radius_to_the_nuclei_A": 1.22, "cell_moment_muB": {"r²SCAN+rVV10": 0.0, "HSE06+rVV10": 0.0, "rev-vdW-DF2": 0.0, "RPBE": 0.0}, "highest_filled_and_lowest_empty_level_from_the_upper_vacuum_eV": {"r²SCAN+rVV10": [-5.87, -4.3], "HSE06+rVV10": [-6.06, -4.14]}}, "free_atom_moment_muB": {"r²SCAN+rVV10": 6.0, "HSE06+rVV10": 6.0, "rev-vdW-DF2": 6.0, "RPBE": 6.0}, "outcome": "A trap lies on the path, out of which the atom has to climb about 1.2 eV in r²SCAN+rVV10, more than the barrier from above. In r²SCAN+rVV10 the cell's moment is 6 μB at the upper landing and 2 at the top, so the barrier assumes that the spin changes freely on the way. In its deepest minimum the guest has taken the site of one Pt, which it has pushed 1.9 Å away. That minimum still counts, as that atom keeps at least half of its bonds.", "energies": {"barrier_from_above_eV": {"r²SCAN+rVV10": 0.65, "HSE06+rVV10": 1.19, "rev-vdW-DF2": 0.12, "RPBE": 0.22}, "binding_energy_eV": {"r²SCAN+rVV10": 2.48, "HSE06+rVV10": 1.88, "rev-vdW-DF2": 2.76, "RPBE": 2.28}, "top_over_the_free_atom_eV": {"r²SCAN+rVV10": -1.03, "HSE06+rVV10": -0.33, "rev-vdW-DF2": -1.52, "RPBE": -0.9}, "top_over_the_deepest_minimum_eV": {"r²SCAN+rVV10": 1.45, "HSE06+rVV10": 1.55, "rev-vdW-DF2": 1.24, "RPBE": 1.38}, "deepest_minimum_over_the_solid_metal_eV": {"r²SCAN+rVV10": 1.27}, "top_over_the_solid_metal_eV": {"r²SCAN+rVV10": 2.72}}, "agreement": {"barrier_from_above": "The 4 functionals span 1.07 eV (165% of r²SCAN+rVV10's value), and agree on the sign.", "binding_energy": "The 4 functionals span 0.88 eV (35% of r²SCAN+rVV10's value), and agree on the sign.", "top_over_the_free_atom": "The 4 functionals span 1.19 eV (116% of r²SCAN+rVV10's value), and agree on the sign."}, "landing_from_above": {"height_A": 2.7, "nearest_neighbours_A": {"Se": [2.53, 2.53, 2.53]}, "guest_hirshfeld_moment_muB": 4.46, "guest_bader_charge_e": 0.79, "largest_move_of_a_sheet_atom_A": 0.1, "cell_moment_muB": {"r²SCAN+rVV10": 6.0, "HSE06+rVV10": 6.0, "rev-vdW-DF2": 6.0, "RPBE": 6.0}, "highest_filled_and_lowest_empty_level_from_the_upper_vacuum_eV": {"r²SCAN+rVV10": [-4.78, -4.14], "HSE06+rVV10": [-4.91, -3.97]}}, "deepest_minimum": {"height_A": -0.48, "nearest_neighbours_A": {"Se": [2.39, 2.45, 2.49, 2.63], "Pt": [2.44]}, "guest_hirshfeld_moment_muB": 2.85, "guest_bader_charge_e": 1.23, "sheet_bonds_opened": ["Pt–Se from 2.51 to 3.92 Å", "Pt–Se from 2.51 to 4.48 Å", "Pt–Se from 2.51 to 3.58 Å"], "largest_move_of_a_sheet_atom_A": 1.87, "cell_moment_muB": {"r²SCAN+rVV10": 2.0, "HSE06+rVV10": 2.0, "rev-vdW-DF2": 2.0, "RPBE": 2.0}, "highest_filled_and_lowest_empty_level_from_the_upper_vacuum_eV": {"r²SCAN+rVV10": [-5.44, -4.94], "HSE06+rVV10": [-5.7, -4.77]}}, "top_of_the_path": {"height_A": 0.01, "nearest_neighbours_A": {"Se": [2.34, 2.4, 2.4], "Pt": [2.5, 2.86, 2.94]}, "guest_hirshfeld_moment_muB": 2.87, "guest_bader_charge_e": 1.16, "sheet_bonds_opened": ["Pt–Se from 2.51 to 3.56 Å", "Pt–Se from 2.51 to 4.54 Å", "Pt–Se from 2.51 to 3.57 Å", "Pt–Se from 2.51 to 3.36 Å", "Pt–Se from 2.51 to 3.03 Å"], "sheet_bonds_made": ["Pt–Pt from 3.68 to 2.62 Å", "Pt–Pt from 3.68 to 2.70 Å"], "largest_move_of_a_sheet_atom_A": 1.53, "cell_moment_muB": {"r²SCAN+rVV10": 2.0, "HSE06+rVV10": 2.0, "rev-vdW-DF2": 2.0, "RPBE": 2.0}, "highest_filled_and_lowest_empty_level_from_the_upper_vacuum_eV": {"r²SCAN+rVV10": [-5.26, -4.7], "HSE06+rVV10": [-5.62, -4.54]}, "energy_of_bending_the_sheet_alone_eV": 4.54}, "path": {"about": "From above to below, in r²SCAN+rVV10, without the finer mesh. Energies count from the landing from above, and the images' include the smearing's entropy.", "steps": [{"minimum_eV": 0.0, "height_A": 2.7, "nearest_neighbours_A": {"Se": [2.53, 2.53, 2.53]}}, {"hop": "climbed", "top_eV": 0.37, "images_height_A": [2.7, 2.27, 1.48, 1.2, 1.08, 0.32, 0.43, 0.49], "images_eV": [0.0, 0.37, -0.04, -0.05, -0.21, -0.08, -0.69, -0.75], "images_cell_moment_muB": [6.0, 6.0, 4.0, 4.0, 4.0, 2.0, 2.0, 2.0], "its_dips_relaxed": [{"minimum_eV": -0.21, "height_A": 1.1, "nearest_neighbours_A": {"Se": [2.38, 2.38, 2.53, 2.72], "Pt": [2.6, 2.7, 2.7]}}]}, {"minimum_eV": -0.74, "height_A": 0.49, "nearest_neighbours_A": {"Pt": [2.41], "Se": [2.41, 2.44, 2.46, 2.74]}}, {"hop": "climbed", "top_eV": 0.46, "images_height_A": [0.49, 0.3, 0.37, 0.56, 0.37, 0.01, -0.5, -0.3, -0.49], "images_eV": [-0.75, -0.33, -0.32, -0.01, 0.17, 0.46, -0.04, -0.33, -0.75], "images_cell_moment_muB": [2.0, 2.0, 2.0, 4.0, 2.0, 2.0, 2.0, 2.0, 2.0]}, {"minimum_eV": -0.74, "height_A": -0.49, "nearest_neighbours_A": {"Pt": [2.41], "Se": [2.41, 2.44, 2.46, 2.74]}}, {"hop": "a copy of another by symmetry", "top_eV": 0.37, "images_height_A": [-0.49, -0.43, -0.32, -1.08, -1.2, -1.48, -2.27, -2.7], "images_eV": [-0.75, -0.69, -0.08, -0.21, -0.05, -0.04, 0.37, 0.0], "images_cell_moment_muB": [2.0, 2.0, 2.0, 4.0, 4.0, 4.0, 6.0, 6.0], "its_dips_relaxed": [{"minimum_eV": -0.21, "height_A": -1.1, "nearest_neighbours_A": {"Se": [2.38, 2.38, 2.53, 2.72], "Pt": [2.6, 2.7, 2.7]}}]}, {"minimum_eV": 0.0, "height_A": -2.7, "nearest_neighbours_A": {"Se": [2.53, 2.53, 2.53]}}], "higher_paths_tops_eV": [0.96]}, "structures": {"about": "Cartesian positions in Å, from r²SCAN+rVV10, of the guest and of 24 of the sheet's atoms about its way.", "cell": [[14.737, 0.0, 0.0], [-7.368, 12.763, 0.0], [0.0, 0.0, 17.0]], "empty": ["Pt -0.92 1.60 0.00", "Se 0.92 0.53 1.33", "Se -0.92 -0.53 -1.33", "Se -0.92 3.72 1.33", "Se -2.76 2.66 -1.33", "Pt 2.76 -4.79 0.00", "Pt 0.92 -1.60 0.00", "Se 2.76 -2.66 1.33", "Se 0.92 -3.72 -1.33", "Pt 2.76 1.60 0.00", "Se 4.61 0.53 1.33", "Se 2.76 -0.53 -1.32", "Pt 0.92 4.79 0.00", "Se 2.76 3.72 1.33", "Se 0.92 2.66 -1.33", "Pt 4.61 -1.60 0.00", "Se -4.61 -2.66 1.32", "Pt -4.61 1.60 0.00", "Se -2.76 0.53 1.33", "Se -4.61 -0.53 -1.33", "Pt -0.92 -4.79 0.00", "Pt -2.76 -1.60 0.00", "Se -0.92 -2.66 1.33", "Se -2.76 -3.72 -1.33"], "landing_from_above": ["Cr -0.92 -0.53 2.78", "Pt -0.92 1.60 0.06", "Se 0.93 0.54 1.43", "Se -0.92 -0.53 -1.26", "Se -0.92 3.75 1.35", "Se -2.74 2.65 -1.31", "Pt 2.76 -4.79 0.00", "Pt 0.93 -1.60 0.06", "Se 2.78 -2.67 1.35", "Se 0.92 -3.69 -1.31", "Pt 2.78 1.61 -0.03", "Se 4.62 0.55 1.30", "Se 2.74 -0.55 -1.31", "Pt 0.92 4.79 0.00", "Se 2.78 3.72 1.30", "Se 0.89 2.64 -1.31", "Pt 4.61 -1.60 0.00", "Se -4.63 -2.67 1.35", "Pt -4.62 1.61 -0.03", "Se -2.77 0.54 1.43", "Se -4.58 -0.55 -1.31", "Pt -0.92 -4.81 -0.03", "Pt -2.77 -1.60 0.06", "Se -0.92 -2.67 1.43", "Se -2.77 -3.69 -1.31"], "deepest_minimum": ["Cr 2.42 1.71 -0.50", "Pt -0.90 1.63 -0.15", "Se 0.92 0.57 1.35", "Se -0.89 -0.54 -1.39", "Se -0.94 3.73 1.19", "Se -2.81 2.65 -1.43", "Pt 2.74 -4.79 -0.06", "Pt 0.96 -1.57 -0.03", "Se 2.76 -2.67 1.30", "Se 0.91 -3.71 -1.36", "Pt 3.17 1.70 1.82", "Se 4.98 0.20 1.71", "Se 2.81 -0.54 -1.38", "Pt 0.88 4.79 -0.14", "Se 2.64 4.04 1.54", "Se 0.69 2.81 -1.73", "Pt 4.62 -1.62 0.02", "Se -4.58 -2.67 1.29", "Pt -4.61 1.59 -0.04", "Se -2.70 0.56 1.24", "Se -4.61 -0.54 -1.36", "Pt -0.93 -4.78 -0.03", "Pt -2.74 -1.59 -0.05", "Se -0.89 -2.64 1.28", "Se -2.77 -3.72 -1.36"], "top_of_the_path": ["Cr 0.07 -1.04 0.06", "Pt -0.97 1.62 -0.03", "Se 0.82 0.72 1.51", "Se -1.26 -0.32 -1.72", "Se -0.95 3.72 1.32", "Se -2.80 2.68 -1.38", "Pt 2.76 -4.89 -0.17", "Pt 2.13 -2.42 0.45", "Se 3.22 -2.51 2.44", "Se 0.92 -3.71 -1.37", "Pt 2.71 1.59 0.07", "Se 4.59 0.52 1.33", "Se 2.66 -0.55 -1.24", "Pt 0.90 4.80 0.00", "Se 2.75 3.75 1.33", "Se 0.90 2.66 -1.31", "Pt 4.64 -1.57 -0.07", "Se -4.61 -2.63 1.28", "Pt -4.65 1.61 -0.05", "Se -2.83 0.56 1.28", "Se -4.66 -0.50 -1.40", "Pt -0.93 -4.74 -0.02", "Pt -2.81 -1.57 -0.06", "Se -1.07 -2.66 1.41", "Se -2.78 -3.70 -1.36"]}, "notes_on_the_results": {"doubts": ["The finer k-mesh moved r²SCAN+rVV10's barrier from 0.46 to 0.65 eV, so it probably depends on the cell's size too."]}, "run_times": ["relaxation with r²SCAN+rVV10 in our DFT code (3 atoms): 9 s on 8 vCPUs (AMD EPYC).", "starting structures, relaxed by the learned potential PET-MAD-S 1.6 (48 atoms): 30 s on 4 vCPUs (AMD EPYC).", "r²SCAN+rVV10 relaxations in our DFT code, with searches for lower electronic states, 16 runs (48 to 49 atoms): 60 to 695 s each on 16 vCPUs (AMD EPYC, Intel Xeon).", "a search for resting places and paths, by the learned potential PET-MAD-S 1.6 (49 atoms): 482 s on 8 vCPUs (AMD EPYC).", "r²SCAN+rVV10 climbing elastic band in our DFT code, with a search for lower electronic states at its top, 7 runs (49 atoms): 1,052 to 6,869 s each on 16 vCPUs (AMD EPYC, Intel Xeon).", "single points in our DFT code, with searches for lower electronic states, by r²SCAN+rVV10, rev-vdW-DF2, RPBE, 6 runs (1 to 49 atoms): 74 to 2,136 s each on 16 vCPUs (AMD EPYC, Intel Xeon, Intel Xeon 6975P-C).", "HSE06+rVV10 single point in our DFT code, started from r²SCAN+rVV10's, with searches for lower electronic states, 4 runs (1 to 49 atoms): 19 to 39 s each on one H200.", "single points in our DFT code, with searches for lower electronic states, by r²SCAN+rVV10 (48 atoms): 431 s on 16 vCPUs (Intel Xeon).", "HSE06+rVV10 single point in our DFT code, started from r²SCAN+rVV10's, with searches for lower electronic states (48 atoms): 31 s on one H100.", "r²SCAN+rVV10 relaxation of the solid metal in our DFT code (2 atoms): 27 s on 8 vCPUs (AMD EPYC)."]}